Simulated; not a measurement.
{"material": "amorphous Si₉₁Mg₉ oxynitride with 60% N", "family": "silicate glasses and oxynitrides", "design": {"base": "Si", "second": "Mg", "second_percent": 9, "third": null, "third_percent": 0, "fourth": null, "fourth_percent": 0, "nitrogen": 60}, "nominal_atomic_percent": {"Mg": 3.64, "N": 35.7, "O": 23.8, "Si": 36.85}, "method": "One cell of this glass, which learned potentials quenched from the melt and DFT then relaxed. One cell's values scatter about the glass's. Springs kept the hot anions from pairing. So fast a quench leaves more disorder than a real glass has, and the composition may really crystallise or unmix. VASP then calculated the cells in r²SCAN+rVV10 at one k-point, without spin. A cell counts as relaxed if no force is over 0.15 eV/Å. A learned potential proposes how the ions follow a strain or a field, and directions in which it slides are pinned. That can leave one cell's modulus a fifth too high. The moduli are Voigt's averages, an upper bound. Neighbours are counted within 1.32 times the cation's usual distance to its three nearest anions, and their means are over the cations. The mean bond length averages each kind of bond's median. The formation energy is from the elements' crystals and molecules, whose runs had their own cutoff and k-meshes, with no correction. The electrons' responses are plain r²SCAN's. The spectrum is of independent electrons on a finer mesh, with the empty bands raised by HSE06's shift. Tauc's line is fitted where α is 30,000 to 200,000 per cm, and no gap is given where it ends well below the cells' lowest transitions. The index is at 633 nm, from ε∞ in a finite field, with that spectrum's dispersion.", "check_against_measurements": {"summary": "Against measurements on dense films and bulk glasses of oxides and oxynitrides, this method's mean error, and its root-mean-square error in a change, were: density 1% low and 5% (45 cases); Young's modulus 18% low and 21% (29 cases); index 1% high and 3% (34 cases); dielectric constant κ 3% low and 37% (76 cases); Tauc gap 13% low and 23% (31 cases, and 1 with no value). Over amorphous materials of all sorts, they were 1% high and 2% for 50 bond lengths, and 1% high and 13% for 53 coordination numbers. No formation energy or thermal conductivity was compared.", "properties": {"density": {"bar": "met", "least_change_taken_as_resolved": "12%"}, "Young's modulus": {"bar": "missed, with an error in a change of 21% (23% among films), against a bar of 11% and 64% for predicting no change", "least_change_taken_as_resolved": "26%"}, "refractive index": {"bar": "missed, with an error in a change of 4.1% among films, against a bar of 3.5% and 19% for predicting no change", "least_change_taken_as_resolved": "7%"}, "dielectric constant κ": {"bar": "missed, with an error in a change of 37% (45% among films), against a bar of 15% and 90% for predicting no change", "least_change_taken_as_resolved": "57%"}, "Tauc gap": {"bar": "missed, with an error in a change of 23%, against a bar of 9% and 39% for predicting no change", "least_change_taken_as_resolved": "26%"}, "mean bond length": {"bar": "missed, with an error in a change of 2.7% among films, against a bar of 2% and 22% for predicting no change", "least_change_taken_as_resolved": "4%"}, "mean coordination number": {"bar": "missed, with an error in a change of 13% (15% among films), against a bar of 10% and 69% for predicting no change", "least_change_taken_as_resolved": "17%"}}}, "atoms_in_the_cell": {"Mg": 3, "N": 36, "O": 23, "Si": 37}, "density_g_per_cm3": 2.979, "youngs_modulus_gpa": 214.147, "mean_coordination": 4.2, "mean_bond_length_angstrom": 1.765, "formation_energy_ev_per_atom": -1.74, "static_dielectric_constant": 7.635, "refractive_index": 1.868, "tauc_gap_ev": 5.166, "bulk_modulus_gpa": 140.489, "shear_modulus_gpa": 85.937, "electronic_dielectric_constant": 3.412, "hse06_gap_between_levels_at_gamma_ev": 4.517, "failures": [], "structure_from_the_learned_potential": {"cubic_cell_side_angstrom": 10.351, "positions_angstrom": {"Mg": [[3.17, 5.97, 6.026], [8.186, 6.607, 4.212], [7.039, 3.004, 8.061]], "N": [[3.165, 3.526, 4.107], [9.222, 0.538, 0.739], [9.306, 4.828, 1.397], [5.074, 2.09, 3.533], [1.747, 8.452, 3.68], [4.473, 4.532, 6.776], [3.838, 5.534, 10.114], [8.899, 4.693, 4.229], [1.173, 6.414, 0.414], [5.677, 7.557, 10.134], [5.742, 4.769, 4.108], [2.378, 3.427, 0.365], [9.831, 10.046, 3.352], [4.321, 7.289, 7.623], [6.418, 7.158, 2.631], [3.849, 6.8, 4.187], [10.071, 7.271, 2.696], [5.798, 9.315, 6.678], [7.794, 1.155, 7.897], [9.927, 7.709, 5.353], [7.628, 9.306, 9.5], [2.847, 2.237, 7.85], [6.22, 6.624, 5.571], [0.898, 9.152, 0.901], [9.464, 2.9, 6.652], [1.725, 1.176, 10.238], [2.912, 8.068, 9.478], [6.574, 5.078, 0.483], [3.42, 0.756, 5.36], [9.927, 0.471, 8.765], [7.277, 0.404, 2.942], [8.709, 10.263, 6.056], [4.83, 9.266, 3.797], [8.432, 6.82, 0.165], [5.114, 3.12, 9.337], [8.494, 4.18, 8.959]], "O": [[1.425, 5.717, 4.612], [1.713, 7.315, 7.028], [7.624, 2.458, 4.697], [5.488, 2.059, 7.094], [2.504, 1.37, 2.663], [6.205, 0.652, 5.274], [0.826, 0.925, 6.461], [6.975, 1.489, 10.325], [2.747, 9.779, 7.412], [4.664, 3.978, 1.726], [9.691, 7.855, 8.227], [4.296, 1.475, 0.884], [8.953, 2.391, 2.556], [0.71, 3.622, 3.089], [2.482, 5.329, 2.259], [7.189, 7.218, 7.894], [7.236, 4.263, 6.423], [5.122, 10.331, 9.413], [0.746, 3.638, 8.703], [10.127, 5.523, 7.119], [6.022, 9.415, 1.399], [3.289, 8.024, 1.67], [7.674, 8.595, 4.171]], "Si": [[5.915, 7.64, 6.936], [4.73, 3.727, 3.31], [8.82, 0.785, 2.348], [0.49, 8.956, 2.551], [9.587, 1.063, 7.136], [2.063, 7.954, 0.553], [3.425, 1.794, 3.978], [0.337, 0.22, 10.285], [6.592, 1.535, 3.939], [6.064, 9.23, 10.167], [2.736, 1.856, 1.107], [2.396, 0.904, 6.785], [4.389, 3.049, 7.645], [9.78, 4.073, 7.878], [5.049, 4.357, 0.193], [6.455, 9.134, 2.958], [5.469, 6.473, 3.962], [6.634, 6.723, 0.964], [8.279, 0.586, 9.537], [9.07, 9.282, 4.753], [1.94, 4.519, 3.535], [5.377, 1.501, 10.029], [8.45, 3.61, 5.447], [3.427, 8.17, 3.316], [0.713, 7.136, 4.14], [2.38, 5.119, 0.642], [4.268, 7.002, 9.385], [9.467, 3.886, 2.848], [2.855, 8.26, 7.821], [4.846, 10.043, 5.345], [8.248, 7.826, 9.0], [9.959, 6.404, 1.196], [0.03, 7.11, 6.964], [7.098, 0.195, 6.692], [1.855, 2.619, 9.248], [8.22, 4.907, 0.038], [5.844, 4.9, 5.853]]}}, "structure_relaxed_by_dft": {"cubic_cell_side_angstrom": 10.341, "positions_angstrom": {"Mg": [[3.174, 5.966, 6.015], [8.187, 6.611, 4.188], [7.026, 3.009, 8.065]], "N": [[3.163, 3.519, 4.102], [9.225, 0.542, 0.735], [9.3, 4.823, 1.398], [5.071, 2.088, 3.529], [1.742, 8.441, 3.676], [4.479, 4.527, 6.781], [3.831, 5.53, 10.11], [8.885, 4.696, 4.219], [1.17, 6.406, 0.412], [5.67, 7.549, 10.122], [5.743, 4.758, 4.111], [2.371, 3.422, 0.372], [9.825, 10.048, 3.347], [4.318, 7.278, 7.609], [6.414, 7.154, 2.631], [3.854, 6.8, 4.188], [10.045, 7.268, 2.696], [5.796, 9.307, 6.672], [7.798, 1.169, 7.888], [9.91, 7.705, 5.351], [7.619, 9.298, 9.492], [2.841, 2.226, 7.838], [6.229, 6.62, 5.57], [0.895, 9.14, 0.898], [9.471, 2.902, 6.637], [1.734, 1.166, 10.224], [2.907, 8.06, 9.467], [6.569, 5.071, 0.478], [3.413, 0.755, 5.354], [9.923, 0.47, 8.753], [7.273, 0.398, 2.94], [8.691, 10.256, 6.048], [4.818, 9.269, 3.792], [8.427, 6.81, 0.158], [5.105, 3.113, 9.332], [8.489, 4.165, 8.951]], "O": [[1.425, 5.713, 4.62], [1.704, 7.306, 7.014], [7.621, 2.457, 4.695], [5.486, 2.045, 7.088], [2.494, 1.357, 2.662], [6.204, 0.65, 5.257], [0.819, 0.908, 6.443], [6.972, 1.487, 10.319], [2.749, 9.761, 7.388], [4.657, 3.986, 1.732], [9.684, 7.861, 8.217], [4.296, 1.472, 0.897], [8.919, 2.396, 2.544], [0.703, 3.607, 3.103], [2.467, 5.325, 2.266], [7.182, 7.196, 7.899], [7.239, 4.257, 6.424], [5.113, 10.329, 9.401], [0.759, 3.647, 8.693], [10.109, 5.52, 7.113], [6.03, 9.405, 1.396], [3.295, 8.017, 1.669], [7.672, 8.589, 4.155]], "Si": [[5.916, 7.632, 6.932], [4.728, 3.722, 3.312], [8.812, 0.783, 2.343], [0.488, 8.954, 2.547], [9.575, 1.064, 7.123], [2.066, 7.944, 0.554], [3.423, 1.789, 3.971], [0.347, 0.214, 10.267], [6.593, 1.538, 3.926], [6.054, 9.224, 10.155], [2.731, 1.848, 1.107], [2.389, 0.9, 6.769], [4.381, 3.038, 7.635], [9.774, 4.068, 7.869], [5.041, 4.353, 0.195], [6.439, 9.122, 2.961], [5.471, 6.46, 3.965], [6.623, 6.715, 0.963], [8.278, 0.587, 9.529], [9.064, 9.284, 4.746], [1.933, 4.51, 3.544], [5.372, 1.502, 10.029], [8.452, 3.612, 5.44], [3.421, 8.166, 3.318], [0.707, 7.128, 4.138], [2.373, 5.114, 0.647], [4.262, 6.995, 9.374], [9.456, 3.883, 2.843], [2.851, 8.247, 7.812], [4.836, 10.036, 5.343], [8.24, 7.822, 8.996], [9.949, 6.402, 1.197], [0.021, 7.108, 6.951], [7.081, 0.213, 6.687], [1.855, 2.613, 9.242], [8.216, 4.9, 0.036], [5.847, 4.894, 5.855]]}}, "run_times": ["melt and quench on the learned potential PET-MAD-S 1.6 (with VASP's single points, to correct its pressure), 6 runs (99 to 102 atoms): 6,723 to 10,275 s each on 4 vCPUs (AMD EPYC).", "r²SCAN+rVV10 relaxation in VASP, 6 runs (99 to 102 atoms): 279 to 562 s each on 16 vCPUs (AMD EPYC).", "r²SCAN response to a field in VASP, 4 runs (99 to 101 atoms): 363 to 1,032 s each on 16 vCPUs (AMD EPYC, Intel Xeon).", "r²SCAN+rVV10 force constants in VASP, 4 runs (99 to 101 atoms): 396 to 660 s each on 16 vCPUs (AMD EPYC, Intel Xeon).", "r²SCAN+rVV10 elastic constants in VASP, 6 runs (99 to 102 atoms): 526 to 749 s each on 16 vCPUs (AMD EPYC, Intel Xeon).", "HSE06 levels in VASP, 4 runs (99 to 101 atoms): 87 to 167 s each on 16 vCPUs (AMD EPYC, Intel Xeon).", "r²SCAN optical spectrum in VASP, 4 runs (99 to 101 atoms): 333 to 363 s each on 16 vCPUs (AMD EPYC, Intel Xeon)."]}